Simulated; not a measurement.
{"formula": "K2Ag4S3", "space_group": "C2/m", "property": "point defect", "of": {"defect": "Ba on K's site", "site": ["K", "4i", 0.1679, 0, 0.3404]}, "method": {"name": "HSE06 supercell at one k-point, with the atoms held where r²SCAN left them after a search in PBEsol, and corrected for its size", "program": "VASP 6.6.1, with our DFT code for the band gap and the permittivities, and pydefect 0.10.1 for the correction"}, "notes": ["Only the nearest neighbours are listed, so longer bonds may be left out.", "A shallow level's depth isn't the hybrid's own, since the model takes its mass and permittivity from the study in r²SCAN.", "The remaining notes are on the crystal's structure and ground state.", "r²SCAN puts Cu's and Ag's filled d levels too high, so such a compound's gap is typically 0.6 to 1.1 eV too narrow, and can close."], "caution": "Some of these results are doubtful; see the notes after them.", "structure": {"cell": {"a": 17.573, "b": 4.265, "c": 11.586, "beta": 108.25}, "sites": [["K", "4i", 0.1679, 0, 0.3404], ["K", "4i", 0.3134, 0, 0.1587], ["Ag", "4i", 0.092, 0, 0.0111], ["Ag", "4i", 0.0888, 0, 0.5848], ["Ag", "4i", 0.4777, 0, 0.8677], ["Ag", "4i", 0.4868, 0, 0.6223], ["S", "4i", 0.0332, 0, 0.7753], ["S", "4i", 0.3378, 0, 0.886], ["S", "4i", 0.354, 0, 0.4595]], "relaxed_in": "r²SCAN", "starting_structure": "a measured one from the Crystallography Open Database"}, "values": {"host_band_gap_eV": 0.88, "stable_charges": [1, 0], "transition_levels": [{"charges": "+1/0", "above_valence_band_eV": 0.86, "below_conduction_band_eV": 0.02, "kind": "shallow donor"}]}, "ground_state": {"method": "r²SCAN", "program": "our DFT code", "energy_above_hull_meV_per_atom": 0, "magnetic_order": "none"}, "notes_on_the_results": {"notes": ["Charges from +1 to −1 were calculated, in a supercell of 54 atoms whose images lie 10.9 Å apart. There, at one mean-value k-point, away from Γ, VASP relaxed eleven defect structures with PBEsol, and then, with r²SCAN, the best at each charge that the defect held. A relaxation stops, often at its first step in the second functional, once it is predicted to gain under 4 meV more in the first or 8 meV in the second, and that gain is counted. One that runs out of steps may have up to 50 meV left. The size correction (after Kumagai and Oba) uses a static permittivity of 8 to 22 by axis, from our DFT code's perturbation theory with r²SCAN. That functional gives this crystal a direct gap of only 0.38 eV, so the permittivity is a rough one, from a coarse k-mesh that avoids the points of high symmetry. Of two sites it is on the one that is lowest at a charge of +1, by 0.23 eV in PBEsol. Its other charges were started only there, and on another site its levels may differ.", "VASP then ran HSE06 on two of the defect's structures and on the perfect cell, with the atoms held. Those are the states that were stable in r²SCAN or might become so, and the hybrid hasn't tested any other charge. The valence-band top is the perfect cell's highest level, moved by r²SCAN's step from its k-point to the true top, and the gap of 0.9 eV is HSE06's by our DFT code.", "As the Fermi level rises through the gap, the defect's charge goes from +1 to 0. (+1/0) is shallow: no deeper state of its electron was found, and a hydrogen-like model with a calculated band mass of 0.32 free-electron masses binds it by roughly 0.022 eV. No negative state was found to be stable in the gap.", "Counting from the valence-band top, the study from r²SCAN's energies, in the same gap, has (+1/0) shallow, about 0.022 eV from the conduction-band bottom by a hydrogen-like model.", "At a charge of +1, it has 6 S at 3.10 to 3.29 Å, 6 Ag at 3.62 to 3.72 Å and 1 K at 3.86 Å, where K had 6 S at 3.13 to 3.36 Å, 6 Ag at 3.52 to 3.63 Å and 1 K at 3.79 Å.", "In HSE06 some of the charge is in a band at a charge of 0, so that state is left out.", "At a charge of −1 the extra electrons spread widely from each of the search's usual starting structures that settled in PBEsol, whose conduction band lies too low. So four distorted starting structures were relaxed again at a k-point where that band lies 0.35 eV higher. None gave a settled structure with those electrons localised in the gap. A DX centre isn't ruled out.", "These further numbers aren't settled. A state at a charge of 0 isn't counted, since some of the charge is in a band. If it is counted, then by HSE06's own states, at +1 and 0, (+1/0) lies 0.18 eV inside the conduction band. The energy of so spread an electron depends on the cell. At its one k-point, the perfect crystal's lowest empty level lies 0.42 eV above the conduction-band bottom, and the electron gains up to 0.11 eV by exchange with itself."], "on_the_method": {"known_error": "Twenty donors' levels were 0.13 eV from measured ones on average, but the eight deeper than 0.1 eV were 0.3 off and the worst 1.2."}}, "run_times": {"this_property": ["Our DFT code, r²SCAN single point (18 atoms, 36 k-points): 22 s on 4 vCPUs (Intel Xeon).", "Our DFT code, HSE06 single point, 2 runs (18 atoms, 60 k-points): 3.1 to 3.4 min each on 32 vCPUs (Intel Xeon).", "Our DFT code, r²SCAN single point with band energies (18 atoms, 60 k-points, bands at 4 k-points): 51 s on 4 vCPUs (Intel Xeon).", "Our DFT code, r²SCAN DFPT permittivity and Born charges with their ground state (18 atoms, 25 k-points): 9.2 min on 16 vCPUs (Intel Xeon).", "Our DFT code, r²SCAN DFPT Γ-point phonons with their ground state (18 atoms, 25 k-points): 14 min on 16 vCPUs (AMD EPYC).", "pydefect, finite-size charge corrections, 11 runs: 2 to 4 s each on 4 vCPUs, summing to 29 s.", "Its runs, timed or not, include those on the perfect crystal, and the semilocal search for the defect's structures."]}}